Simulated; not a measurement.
{"formula": "MnZrSnO6", "space_group": "P4_2nm", "property": "magnetic ground state among collinear orders", "method": {"name": "r²SCAN+U (U = 1.7 eV on Mn)", "program": "dft", "known_error": "On oxides and halides with a U in our tests, it told rightly whether a magnet has a net moment or is an antiferromagnet in 158 of 184, missed measured ordered moments by 0.3 μB on average, and gave an order to 10 of 11 that really have none. Its competing phases and elements may have used one too. Put on one zero, their energies agreed within 0.13 meV per atom in nine of ten, but about one magnetic run in fifty ended in another state."}, "notes": ["The moments are spins alone, and a site's is that within a sphere whose radius is about 0.4 of its atom's shortest bond.", "The values with spin–orbit coupling rest on a further run, with no atom moved and the spins started along c. All the others leave it out.", "In our tests on oxides, the gap in r²SCAN with a U missed measured ones by 0.5 eV on average, and was about as often too wide as too narrow."], "caution": "Some of these results are doubtful; see the notes after them.", "structure": {"cell": {"a": 4.69, "c": 9.326}, "sites": [["Mn", "2a", 0, 0, 0], ["Zr", "2a", 0, 0, 0.3327], ["Sn", "2a", 0, 0, 0.6655], ["O", "4c", 0.1855, 0.1855, 0.8429], ["O", "4c", 0.1898, 0.1898, 0.155], ["O", "4c", 0.2102, 0.2102, 0.5006]], "relaxed_in": "r²SCAN+U (U = 1.7 eV on Mn)", "starting_structure": "a calculated one from the Alexandria database"}, "values": {"magnetic_order": "antiferromagnetic", "kind_of_order_is_decided_in_this_method": true, "net_moment_μB_per_formula_unit": 0.0, "site_moments_μB": {"Mn": [2.65, -2.65]}, "with_spin_orbit": {"sizes_of_spin_moments_μB": {"Mn": 2.65}}, "without_it_on_the_same_k_points": {"sizes_of_spin_moments_μB": {"Mn": 2.65}}, "list_of_orders": [{"order": "the ground state's order (spins opposed in all of the Mn–Mn pairs at 4.69 Å and half at 5.72 Å)", "energy_meV_per_magnetic_atom": -1.1}, {"order": "parallel spins", "energy_meV_per_magnetic_atom": 0}, {"order": "spins opposed in half of the Mn–Mn pairs at 4.69 Å and half at 5.72 Å", "energy_meV_per_magnetic_atom": 1.2}, {"order": "spins opposed in none of the Mn–Mn pairs at 4.69 Å and half at 5.72 Å", "energy_meV_per_magnetic_atom": 2.4}]}, "ground_state": {"method": "r²SCAN+U", "program": "dft", "energy_above_hull_meV_per_atom": 84}, "notes_on_the_results": {"notes": ["By their coarse meshes of k-points, the list's energies can be several meV off.", "Spins are opposed in all of the Mn–Mn pairs at 4.69 Å and in half at 5.72 Å. The spins form (111) layers 1.6 Å apart, two up and two down.", "This is the lowest state found from eight collinear starts. The list's distances and energies, per Mn, are from rougher runs with fewer k-points, on the structure relaxed from parallel spins. With the full k-points, and relaxed only where that promised a gain, this state lies 1.1 meV per Mn below parallel spins. Relaxing this order promised next to no gain, so its structure is the one to which the parallel start relaxed. The list leaves out further states, from +4.8 up."]}}